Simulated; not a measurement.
{"formula": "Ba8Zr3Sb4O24", "space_group": "I4/mmm", "property": "relaxed structure and formation energy", "method": {"name": "r²SCAN", "program": "dft", "known_error": "On oxides and halides in our tests, it missed measured formation enthalpies by 0.07 eV per atom and volumes by 1% on average. Its competing phases and elements may have used any of our builds. Put on one zero, their energies agreed within 0.13 meV per atom in nine of ten, but about one magnetic run in fifty ended in another state."}, "notes": ["A learned potential took the relaxation's first steps, and DFT finished it. No distortion of lower symmetry was looked for, except any that an order of spins or orbitals brings, so the crystal may be unstable against one.", "The values with spin–orbit coupling rest on a further run, with no atom moved. All the others leave it out.", "The hull is built from a list of measured and predicted phases of these elements, in the same method. Most of those were relaxed by a learned potential and then loosely by DFT, which in a few left the potential's cell as it was.", "In our tests the cohesive energies of 22 transition metals missed by 0.4 eV per atom on average, and a compound carries its elements' errors in proportion.", "A label such as Zr1 counts that element's sites, in the structure's order.", "Our list of phases has no other structure of this formula, so none was compared.", "The relaxed crystal is itself among the listed phases, one from the Materials Project.", "The gap in r²SCAN is typically 20 to 30% too narrow, by our tests."], "caution": "Some of these results are doubtful; see the notes after them.", "values": {"formation_energy_eV_per_atom": -2.857, "energy_above_hull_meV_per_atom": 0, "cohesive_energy_eV_per_atom": 5.72, "band_gap_eV": 4.01, "density_g_per_cm3": 6.52, "volume_Å3_per_atom": 14.65, "magnetic_order": "none", "formation_energy_with_spin_orbit_eV_per_atom": -2.853, "band_gap_with_spin_orbit_eV": 4.02, "dimensions_of_bonding": 3, "is_polar": false, "nearest_neighbours_Å": {"Sb–O": 1.9, "Zr–O": 2.09, "Ba–O": 2.76}, "neighbours": {"Ba": "12 O at 2.76 to 3.13 Å [BaO₁₂ cuboctahedron]", "Zr1 and Zr2": "6 O at 2.09 to 2.11 Å [ZrO₆ octahedron]", "Sb1 and Sb2": "6 O at 1.90 to 2.06 Å [SbO₆ octahedron]", "O1, O3, O4 and O6": "1 Sb at 1.96 to 2.06 Å, 1 Zr at 2.09 to 2.11 Å (Sb–O–Zr 178 to 180°) and 4 Ba at 2.93 to 3.13 Å", "O2 and O5": "1 Sb at 1.90 to 1.92 Å and 4 Ba at 2.76 to 2.78 Å"}, "shortest_distances_of_other_pairs_Å": {"Ba–Sb": 3.53, "Ba–Zr": 3.67, "Ba–Ba": 3.86}, "lowest_mixture_of_other_formulas": [{"formula": "Ba4Sb2O9", "space_group": "P6_3/m", "share_of_atoms": 0.385, "formation_energy_eV_per_atom": -2.485, "structure_is_by_analogy": true}, {"formula": "BaZrO3", "space_group": "Pm-3m", "share_of_atoms": 0.385, "formation_energy_eV_per_atom": -3.596, "structure_is_from": "the Materials Project"}, {"formula": "BaSb2O6", "space_group": "P-31m", "share_of_atoms": 0.231, "formation_energy_eV_per_atom": -2.075, "structure_is_from": "the Materials Project"}], "energy_above_that_mixture_meV_per_atom": -39}, "structure": {"cell": {"a": 8.278, "c": 16.678}, "sites": [["Ba", "16m", 0.2332, 0.2332, 0.3819], ["Zr", "2a", 0, 0, 0], ["Zr", "4d", 0, 0.5, 0.25], ["Sb", "4c", 0, 0.5, 0], ["Sb", "4e", 0, 0, 0.2426], ["O", "4e", 0, 0, 0.1251], ["O", "4e", 0, 0, 0.3576], ["O", "8g", 0, 0.5, 0.1237], ["O", "8i", 0.2528, 0, 0], ["O", "8j", 0.2295, 0.5, 0], ["O", "16n", 0, 0.2458, 0.2438]], "relaxed_in": "r²SCAN", "before_relaxation": {"source": "a calculated one from the Materials Project", "space_group": "I4/mmm", "cell": {"a": 8.392, "c": 16.874}, "sites": [["Ba", "16m", 0.2334, 0.2334, 0.3818], ["Zr", "2a", 0, 0, 0], ["Zr", "4d", 0, 0.5, 0.25], ["Sb", "4c", 0, 0.5, 0], ["Sb", "4e", 0, 0, 0.2436], ["O", "4e", 0, 0, 0.1259], ["O", "4e", 0, 0, 0.359], ["O", "8g", 0, 0.5, 0.1239], ["O", "8i", 0.2524, 0, 0], ["O", "8j", 0.2294, 0.5, 0], ["O", "16n", 0, 0.2459, 0.2454]]}}, "notes_on_the_results": {"notes": ["Through its 12 O, Ba shares faces with 6 Ba, 3 Zr and 4 Sb, and corners with 12 Ba. Through its 6 O, each Zr shares faces with 8 Ba, and corners with 6 Sb. Through its 6 O, Sb1 shares faces with 8 Ba, and corners with 4 Zr. Through its 6 O, Sb2 shares faces with 8 Ba, and corners with 5 Zr.", "The formation energy is relative to bcc Ba, ω-Zr (lower in r²SCAN than its usual form), rhombohedral Sb and O₂ molecules.", "No moments survive from a start with parallel spins.", "Whether the band gap is direct is left open, since the calculated cell is nearly 4 copies of a smaller one, whose bands it folds together."]}, "run_times": {"relaxation_and_ground_state": ["The learned potential PET-MAD, first guess at the structure, which DFT may not use (39 atoms): 16 s on 4 vCPUs (AMD EPYC).", "r²SCAN single point, 2 runs (39 atoms, 16 k-points): 10 s and 27 s (spin-polarised) on 4 vCPUs.", "r²SCAN single point (39 atoms, 75 k-points): 11 s on 16 vCPUs (AMD EPYC).", "r²SCAN relaxation (39 atoms, 16 k-points, 5 steps): 10 s on 16 vCPUs (AMD EPYC).", "r²SCAN single point with band energies (39 atoms, 16 k-points, bands at 38 k-points): 12 s on 16 vCPUs (AMD EPYC).", "r²SCAN single point with band energies, 2 runs (39 atoms, 16 k-points): 31 s (bands at 6 k-points) and 39 s (bands at 11 k-points) on 4 vCPUs (Intel Xeon).", "r²SCAN+SOC single point with band energies (39 atoms, 16 k-points, bands at 9 k-points): 72 s on 16 vCPUs (Intel Xeon).", "Together these used 36 vCPU-minutes."]}}